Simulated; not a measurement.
{"formula": "Bi2O2ICl", "space_group": "P4mm", "property": "spin–orbit splittings at the band edges", "method": {"name": "r²SCAN with spin–orbit coupling", "program": "dft", "known_error": "In our tests on 11 semiconductors with no atom heavier than tellurium, r²SCAN's split-off energies were typically 5% under the measured ones (in Carrier and Wei, arXiv:cond-mat/0403409), while its gaps are usually too narrow, and its spin splittings have had only one test against measurement (Sakano et al., arXiv:1205.3005)."}, "notes": ["The bands, and so the gap, were made self-consistent with spin–orbit coupling, with no atom moved.", "Coordinates of k are in the reciprocal axes of the conventional cell.", "The remaining notes are on the crystal's structure and ground state.", "The gap in r²SCAN+rVV10 is typically 20 to 30% too narrow, by our tests.", "With spin–orbit coupling a gap in r²SCAN+rVV10 is usually too narrow, so it needn't be nearer the real one than the gap without."], "structure": {"cell": {"a": 3.934, "c": 8.356}, "sites": [["Bi", "1a", 0, 0, 0], ["Bi", "1b", 0.5, 0.5, 0.2963], ["O", "2c", 0.5, 0, 0.1484], ["I", "1a", 0, 0, 0.5187], ["Cl", "1b", 0.5, 0.5, 0.8417]], "relaxed_in": "r²SCAN+rVV10", "starting_structure": "a calculated one, made by putting other elements into a structure from the Materials Project or the Crystallography Open Database and relaxing it with the learned potential PET-OMat"}, "values": {"r²SCAN_gap_without_the_coupling_eV": 1.91, "r²SCAN_gap_with_the_coupling_eV": 1.47, "valence_top_at": "near k = (0.49, 0.01, 0.48)", "conduction_bottom_at": "near k = (0.02, 0, 0.5)", "valence_spin_splitting_meV": 14, "valence_spin_splitting_coefficient_α_eV_Å": 0.41, "conduction_spin_splitting_meV": 39, "conduction_spin_splitting_coefficient_α_eV_Å": 0.58}, "measured": ["Measured on Bi2ClIO2 (alloy, P4/nmm): band gap 1.86 eV (optical absorption edge)."], "ground_state": {"method": "r²SCAN+rVV10", "program": "dft", "energy_above_hull_meV_per_atom": 12, "magnetic_order": "none"}, "notes_on_the_results": {"notes": ["Without the coupling, neither edge is a threefold level that lies clear of the other bands, so no split-off energy is given.", "Spins at the valence edge: the band's two branches lie 14 meV apart. The edge lies 0.028 Å⁻¹ from R, where time reversal makes them meet, and 3.2 meV higher than the band there. Near R they part by 2αk, with a linear coefficient α of 0.41 eV Å along [0 1 0], 0.11 along [1 0 0], and next to nothing at right angles to both. The edge's offset is partly in a direction with less splitting, and parts the levels only as 0.017 Å⁻¹ would at the largest α. The spins keep mostly to one axis, along [1 0 0]. Their component along it makes up 94% of their squared length, with each direction of k weighted by its splitting squared. The points that are equivalent to it, or nearly, have other axes, and over them all the share is 50%. Rashba's pattern makes up 74% of the spins' squared length, with the same weights.", "Spins at the conduction edge: the band's two branches lie 39 meV apart. The edge lies 0.033 Å⁻¹ from Z, where time reversal makes them meet, and 7.4 meV lower than the band there. Near Z they part by 2αk, with a linear coefficient α of 0.58 eV Å across [0 0 1] and next to nothing along it. The spins circle round the point at right angles to k, in Rashba's pattern. Their component along any one axis makes up at most 50% of their squared length, with each direction of k weighted by its splitting squared. Rashba's pattern makes up 100% of the spins' squared length, with the same weights."]}, "run_times": {"this_property": ["r²SCAN single point, 2 runs (6 atoms): 9 s (64 k-points) and 18 s (294 k-points) on 4 vCPUs (Intel Xeon).", "r²SCAN single point with band energies, 2 runs (6 atoms, 64 k-points): 12 s (bands at 65 k-points) and 14 s (bands at 14 k-points) on 4 vCPUs (Intel Xeon).", "r²SCAN+SOC single point with band energies (6 atoms, 64 k-points, with a search for the band edges over many further k-points): 15 s on 16 vCPUs (Intel Xeon).", "Together these used 7.5 vCPU-minutes."]}}